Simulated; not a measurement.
{"formula": "BaGdO2", "space_group": "R-3m", "property": "magnetic ground state among collinear orders", "method": {"name": "r²SCAN", "program": "dft", "known_error": "On compounds whose moments are Gd's in our tests, it told rightly whether a magnet has a net moment or is an antiferromagnet in 74 of 88, and gave a net moment to 14 of the 68 antiferromagnets. Its competing phases and elements may have used one too. Put on one zero, their energies agreed within 0.13 meV per atom in nine of ten, but about one magnetic run in fifty ended in another state."}, "notes": ["The moments are spins alone, and a site's is that within a sphere whose radius is about 0.4 of its atom's shortest bond.", "Without a U, r²SCAN can turn an insulating oxide or halide with moments into a metal.", "r²SCAN can choose the wrong magnetic order in a metal."], "caution": "Some of these results are doubtful; see the notes after them.", "values": {"magnetic_order": "antiferromagnetic", "kind_of_order_is_decided_in_this_method": true, "net_moment_μB_per_formula_unit": 0.0, "site_moments_μB": {"Gd": [6.89, -6.89]}, "list_of_orders": [{"order": "the ground state's order (spins opposed in 2/3 of the Gd–Gd pairs at 3.58 Å, 2/3 at 6.20 Å and 2/3 at 6.58 Å)", "energy_meV_per_magnetic_atom": -7.3}, {"order": "spins opposed in 2/3 of the Gd–Gd pairs at 3.58 Å, 1/3 at 6.20 Å and 1/3 at 6.58 Å", "energy_meV_per_magnetic_atom": -6.2}, {"order": "spins opposed in 2/3 of the Gd–Gd pairs at 3.58 Å, 2/3 at 6.20 Å and 1/3 at 6.58 Å", "energy_meV_per_magnetic_atom": -3.2}, {"order": "spins opposed in 2/3 of the Gd–Gd pairs at 3.58 Å, 1/3 at 6.20 Å and 2/3 at 6.58 Å", "energy_meV_per_magnetic_atom": -2.6}, {"order": "parallel spins", "energy_meV_per_magnetic_atom": 0}]}, "structure": {"cell": {"a": 3.581, "c": 18.751}, "sites": [["Ba", "3a", 0, 0, 0], ["Gd", "3b", 0, 0, 0.5], ["O", "6c", 0, 0, 0.2296]], "relaxed_in": "r²SCAN", "starting_structure": "a calculated one from the Alexandria database"}, "ground_state": {"method": "r²SCAN", "program": "dft", "energy_above_hull_meV_per_atom": 90}, "notes_on_the_results": {"notes": ["By their coarse meshes of k-points, the list's energies can be several meV off.", "Spins are opposed in 2/3 of the Gd–Gd pairs at 3.58 Å. The spins form alternating (012) layers, 2.9 Å apart.", "This is the lowest state found from seven collinear starts. The list's distances and energies, per Gd, are from rougher runs with fewer k-points, on the structure relaxed from parallel spins. With the full k-points, and relaxed only where that promised a gain, this state lies 8.3 meV per Gd below parallel spins. Relaxing this order promised next to no gain, so its structure is the one to which the parallel start relaxed. The list leaves out further states, from −1.0 up."]}}